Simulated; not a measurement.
{"formula": "Sr3MnSi2O8", "space_group": "P-3m1", "property": "altermagnetism and spin splitting", "method": {"name": "r²SCAN+U (U = 1.7 eV on Mn)", "program": "dft", "known_error": "Its classing of a given order agreed with a second analysis for all 137 antiferromagnets in our tests, so it is as sure as the calculated order and structure."}, "notes": ["These values belong to the calculated collinear order, which may well not be the real one, and another order would have others.", "The remaining notes are on the crystal's structure and ground state.", "In our tests on oxides of divalent Mn or Ni, the gap in r²SCAN with a U was mostly too narrow, by up to 1.8 eV.", "r²SCAN+U can choose the wrong magnetic order, or give one to a crystal that really has none."], "structure": {"cell": {"a": 5.519, "c": 6.988}, "sites": [["Sr", "1a", 0, 0, 0], ["Sr", "2d", "1/3", "2/3", 0.3425], ["Mn", "1b", 0, 0, 0.5], ["Si", "2d", "1/3", "2/3", 0.7852], ["O", "2d", "1/3", "2/3", 0.0131], ["O", "6i", 0.1754, 0.8246, 0.6928]], "relaxed_in": "r²SCAN+U (U = 1.7 eV on Mn)", "starting_structure": "a calculated one from the Alexandria database"}, "values": {"is_altermagnet": false, "largest_spin_moment_within_a_sphere_μB": 4.24}, "ground_state": {"method": "r²SCAN+U", "program": "dft", "energy_above_hull_meV_per_atom": 15, "magnetic_order": "antiferromagnetic"}, "notes_on_the_results": {"notes": ["In the calculated order, spins are opposed in 2/3 of the Mn–Mn pairs at 5.52 Å and in none at 6.99 Å. The real crystal's pattern can be another.", "It isn't an altermagnet, since a translation takes one spin's atoms to the other's, which makes the two spins' bands the same at every k-point. None of the orders that were searched is one."]}}